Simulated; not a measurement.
{"reaction": "[NbCl5]2 → 2 NbCl5", "what": "Splitting the dimer of niobium pentachloride, in the gas", "about": "Each species is calculated as one uncharged molecule in vacuum, in its lowest form found, whatever its form in a real solid, liquid or vapour. Molecules are chosen to fill series, and some have never been made.", "series": ["Splitting the dimer of MCl5, in the gas", "Splitting the dimer of NbZ5, in the gas"], "method": {"program": "The DFT code, in Gaussian basis sets, with all electrons and scalar relativity (X2C).", "structures": "Shapes, conformers and spins were searched with the learned potential OrbMol-v2. The lowest few of each spin were then relaxed in PBE0-D3(BJ), which also gave the harmonic vibrations. That used x2c-TZVPPall on C and H, and the energies' basis on other atoms.", "energies": "Single points on those structures, each with a search for lower electronic states, in x2c-TZVPPall (quadruple zeta from K on) with added diffuse functions, and with no counterpoise correction. Open shells are unrestricted, and so is a singlet where that lowers it. Each species has the spin that is lowest in ωB97M-V, which is the main method. ωB97M(2) is a double hybrid.", "CCSD(T)": "On restricted Hartree–Fock orbitals, in x2c-TZVPPall, plus MP2's change on going to x2c-QZVPPall with added diffuse functions. Hf to Hg instead have cc-pwCVTZ-PP and cc-pwCVQZ-PP, with core potentials. The valence is correlated, with any shells just under it, and the rest is frozen. It isn't extrapolated to a complete basis.", "thermal_terms": "An ideal gas at 1 bar, of rigid rotors with PBE0-D3(BJ)'s unscaled harmonic vibrations. The entropy of modes under about 100 cm⁻¹ is damped by Grimme's formula. Only one conformer counts, so entropies and free energies of floppy molecules are rough. All the methods share these terms, and the spin–orbit shift.", "charges_and_bond_orders": "Intrinsic charges and spin populations come from the DFT code's own form of intrinsic atomic orbitals, and bond orders are Wiberg–Mayer indices in similar orbitals.", "spin_orbit_coupling": "Its shift is that of self-consistent two-component PBE0, in a triple-zeta basis with spin–orbit core potentials on heavy atoms. A light degenerate radical has its first-order lowering instead, and a free F, Cl or Br atom has its hydride's shift plus that lowering (an atom's from the DFT code's built-in PBE atom)."}, "check_against_measurements": "This reaction counts as unchecked, as the check had too few cases like it. On 20 measured enthalpies of splitting dimers (halides of Li, Na, K, Al, Ga, In, Sn and Fe, and Al2Me6), ωB97M-V is off by a mean of 5 kJ/mol (3.1%), and passes the marks that were set beforehand.", "check_of_the_search": "Of 139 random reactions that were searched again, with 2.5 times the effort and other random starts, 0 of 263 species and 2 of 32 saddles came out over 4 kJ/mol lower. The largest fall in a barrier was 41 kJ/mol (13%). The reaction enthalpies moved by a mean of 0.1 kJ/mol (0.04%). That leaves out 1 whose repeat hadn't ended.", "products_less_reactants": {"enthalpy_at_298_K_kJ_per_mol": {"ωB97M-V": 55.2, "PBE0-D3(BJ)": 50.8, "r²SCAN-D4": 43.2, "ωB97M(2)": 68.3, "CCSD(T)": 62.2}, "agreement": "The 5 values agree on its sign. They span 25 kJ/mol, or 45% of ωB97M-V's.", "its_parts_kJ_per_mol": {"ωB97M-V electronic energy": 60.0, "spin–orbit shift": -0.2, "PBE0-D3(BJ) zero-point energy": -2.8, "heating to 298 K": -1.9}, "PBE0-D3(BJ)_entropy_at_298_K_J_per_mol_K": 183, "ωB97M-V_Gibbs_energy_at_1_bar_kJ_per_mol": {"298 K": 1, "500 K": -38, "700 K": -76}, "D3(BJ)_dispersion's_part_of_PBE0's_value_kJ_per_mol": 38.1}, "ceilings_on_the_rate": {"method": "A rough ceiling, as no path was searched: the equilibrium constant, times the rate at which the two products would rejoin if every collision of hard spheres 5 Å across did so, and at most kT/h. A barrier to rejoining, a change of spin or the need to line up makes the real rate lower, perhaps by powers of ten. It's the forward rate alone, in the high-pressure limit, so a small molecule at a reactor's pressure can be far slower, and a surface far faster. The rates aren't checked against measurements, and an error of 10 kJ/mol changes one 8-fold at 300 °C. The methods share their entropies, whose error can be tenfold too, and isn't in the spread.", "200 °C": {"log10_of_the_rate_per_s": {"ωB97M-V": 12.8, "PBE0-D3(BJ)": 13.0, "r²SCAN-D4": 13.0, "ωB97M(2)": 11.4, "CCSD(T)": 12.1}, "spread_across_methods_in_powers_of_ten": 1.6, "at the cap that kT/h sets": ["PBE0-D3(BJ)", "r²SCAN-D4"], "in_ωB97M-V": {"set_by": "the products' parting", "ΔH_kJ_per_mol": 52, "log10_of_the_prefactor_of_exp(−ΔH/RT)_per_s": 18.6}}, "300 °C": {"log10_of_the_rate_per_s": {"ωB97M-V": 13.1, "PBE0-D3(BJ)": 13.1, "r²SCAN-D4": 13.1, "ωB97M(2)": 12.7, "CCSD(T)": 13.1}, "spread_across_methods_in_powers_of_ten": 0.4, "at the cap that kT/h sets": ["ωB97M-V", "PBE0-D3(BJ)", "r²SCAN-D4", "CCSD(T)"]}, "400 °C": "In every method it's at the cap that kT/h sets, 10^13.1 per s, so the energies don't limit it."}, "species": [{"species": "[NbCl5]2", "name": "niobium pentachloride dimer", "formula": "Cl10Nb2", "spin": "singlet", "starts_relaxed": {"by the learned potential": 40, "by DFT, until clearly higher": 1}, "in_PBE0-D3(BJ)": {"bonds_to_the_centre": [{"ligand": "Cl", "count": 2, "binds": "bridging", "distances_Å": {"Nb–Cl": [2.557, 2.557]}, "sum_of_those_bonds'_orders": 0.89, "ligand's_intrinsic_charge_e": -0.34}, {"ligand": "Cl", "count": 4, "distances_Å": {"Nb–Cl": 2.256}, "bond_order": 1.1, "relaxed_force_constant_N_per_m": 251, "ligand's_intrinsic_charge_e": -0.2}, {"ligand": "Cl", "count": 4, "distances_Å": {"Nb–Cl": 2.297}, "bond_order": 0.99, "relaxed_force_constant_N_per_m": 219, "ligand's_intrinsic_charge_e": -0.26}], "angles_degrees": {"Cl–Nb–Cl": [78, 85, 90, 94, 103, 168]}, "distance_between_the_centres_Å": 3.97, "bond_order_between_the_centres": 0.0, "centre's_charge_e": {"intrinsic": 1.26, "Bader": 2.47}, "dipole_moment_D": 0.0, "highest_filled_level_eV": -9.04, "orbital_gap_eV": 4.43, "zero_point_energy_kJ_per_mol": 38.1, "entropy_at_298_K_J_per_mol_K": 605, "strongest_harmonic_infrared_bands_[cm⁻¹,km/mol]": [[150, 31], [256, 136], [366, 112], [409, 202], [427, 596]], "atoms_Å": "Nb 0.000 0.000 0.000; Cl 1.009 1.335 -1.934; Cl -2.060 0.644 -0.656; Cl 0.364 1.896 1.246; Cl -0.429 -1.286 1.804; Cl 0.070 -1.784 -1.446; Nb 3.510 0.904 -1.619; Cl 2.501 -0.430 0.315; Cl 5.571 0.260 -0.963; Cl 3.146 -0.991 -2.865; Cl 3.939 2.190 -3.423; Cl 3.440 2.688 -0.173"}}, {"species": "NbCl5", "name": "niobium pentachloride", "formula": "Cl5Nb", "spin": "singlet", "starts_relaxed": {"by the learned potential": 16, "by DFT, until clearly higher": 3}, "in_PBE0-D3(BJ)": {"bonds_to_the_centre": [{"ligand": "Cl", "count": 3, "distances_Å": {"Nb–Cl": 2.263}, "bond_order": 1.06, "relaxed_force_constant_N_per_m": 229, "ligand's_intrinsic_charge_e": -0.23}, {"ligand": "Cl", "count": 2, "distances_Å": {"Nb–Cl": 2.312}, "bond_order": 0.95, "relaxed_force_constant_N_per_m": 216, "ligand's_intrinsic_charge_e": -0.3}], "angles_degrees": {"Cl–Nb–Cl": [90, 120, 180]}, "centre's_charge_e": {"intrinsic": 1.28, "Bader": 2.43}, "dipole_moment_D": 0.0, "highest_filled_level_eV": -9.15, "orbital_gap_eV": 4.86, "zero_point_energy_kJ_per_mol": 17.7, "entropy_at_298_K_J_per_mol_K": 394, "strongest_harmonic_infrared_bands_[cm⁻¹,km/mol]": [[146, 7], [176, 6], [404, 246], [438, 264]], "atoms_Å": "Nb 0.000 0.000 0.000; Cl -1.418 -1.744 0.259; Cl -1.399 1.328 1.274; Cl 1.399 -1.327 -1.276; Cl -0.253 1.413 -1.749; Cl 1.671 0.332 1.489"}}], "notes_on_the_results": {"remarks": ["The dimer is bridged by 2 Cl."]}, "run_times": ["search over shapes, conformers and spins, with the learned potential OrbMol-v2, 2 runs (6 to 12 atoms): 20 to 82 s each on 4 vCPUs (AMD EPYC).", "PBE0-D3(BJ) relaxations and vibrations, in the DFT code (12 atoms): 469 s on 16 vCPUs (AMD EPYC).", "single points in four functionals, with PBE0's charges and bond orders, in the DFT code (12 atoms): 139 s on 16 vCPUs (AMD EPYC).", "PBE0-D3(BJ) relaxations and vibrations, in the DFT code (6 atoms): 376 s on 4 vCPUs (AMD EPYC).", "single points in four functionals, with PBE0's charges and bond orders, in the DFT code (6 atoms): 69 s on 4 vCPUs (AMD EPYC).", "PBE0 single points without and with spin–orbit coupling, in the DFT code (12 atoms): 62 s on 8 vCPUs (AMD EPYC).", "CCSD(T) in a triple-zeta basis, and MP2 in a quadruple-zeta one, in the DFT code (12 atoms): 45 s on one H200.", "PBE0 single points without and with spin–orbit coupling, in the DFT code (6 atoms): 12 s on 4 vCPUs (AMD EPYC).", "CCSD(T) in a triple-zeta basis, and MP2 in a quadruple-zeta one, in the DFT code (6 atoms): 39 s on 16 vCPUs (AMD EPYC)."]}